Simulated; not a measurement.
{"formula": "MnCrO4", "space_group": "C2/m", "property": "band gap", "method": {"name": "HSE06, without phonons or spin–orbit coupling", "program": "dft", "known_error": "In our tests on 44 magnetic insulators of 3d metals, HSE06 missed the measured gap, mostly an edge of absorption, by 0.7 eV on average, and was usually too wide."}, "notes": ["Whether the gap is direct is judged in the zone of the magnetic cell, which is twice as large as the crystal's primitive cell and folds its bands.", "The remaining notes are on the crystal's structure and ground state.", "r²SCAN+U can choose the wrong magnetic order, or give one to a crystal that really has none."], "caution": "The crystal's structure or ground state is in some doubt; see the notes after the results.", "values": {"band_gap_eV": 2.23, "gap_type": "indirect", "least_direct_gap_eV": 2.32, "sizes_of_the_largest_moments_within_atomic_spheres_μB": {"Mn": 4.12, "Cr": 0.13}}, "structure": {"cell": {"a": 10.07, "b": 9.298, "c": 6.844, "beta": 103.63}, "sites": [["Mn", "4g", 0, 0.1857, 0], ["Mn", "4i", 0.2084, 0, 0.3697], ["Cr", "4h", 0, 0.255, 0.5], ["Cr", "4i", 0.274, 0, 0.911], ["O", "4i", 0.1439, 0, 0.0372], ["O", "4i", 0.2106, 0, 0.6698], ["O", "8j", 0.0447, 0.1561, 0.3193], ["O", "8j", 0.1313, 0.352, 0.6039], ["O", "8j", 0.1381, 0.3545, 0.0249]], "relaxed_in": "r²SCAN+U (U = 1.7 eV on Mn and 1 eV on Cr)", "starting_structure": "a calculated one from the Materials Project"}, "ground_state": {"method": "r²SCAN+U", "program": "dft", "energy_above_hull_meV_per_atom": 85, "band_gap_eV": 1.37, "magnetic_order": "antiferromagnetic"}, "notes_on_the_results": {"notes": ["The remaining notes are on the crystal's structure and ground state.", "Another structure of this formula, one built by analogy with a form of MnMoO₄, in space group P2/c, lies 39 meV per atom below the crystal.", "Another structure of this formula, a measured one (COD 4336422) in space group Cmcm, lies 17 meV per atom below the crystal."]}, "run_times": {"this_property": ["HSE06 single point with band energies (48 atoms, 16 k-points, bands at 3 k-points, spin-polarised): 2.0 min on 32 vCPUs (Intel Xeon)."]}}